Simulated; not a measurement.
{"formula": "CaHgO2", "space_group": "R-3m", "property": "Raman spectrum", "method": {"name": "harmonic modes at Γ, from force constants, Born charges and Raman tensors by perturbation theory in r²SCAN, with Placzek's formula for a powder's areas at 532 nm and 300 K, off resonance", "program": "The DFT code, with our own scripts for the modes, their symmetries and their areas", "known_error": "In our tests on 40 insulators, half of 110 measured Raman lines were met within 1.4%, and nine in ten within 7%; the line of largest area was the one that is measured strongest in 8 of 10 crystals (whose spectra we took from memory), and no efficiency was set against a measured one."}, "notes": ["Strongest means of largest area. Widths aren't calculated, and a narrow line may stand taller.", "Only a few kinds of bond are examined in naming a mode's motion, so it may also stretch others.", "The values leave out spin–orbit coupling.", "The remaining notes are on the crystal's structure and ground state.", "The gap in r²SCAN is typically 20 to 30% too narrow, by our tests."], "values": {"lines_allowed_by_symmetry": 2, "strongest_line_cm-1": 667, "strongest_line_percent_of_area": 78, "strongest_line_efficiency_1e-9_per_cm_per_sr": 790, "total_efficiency_1e-9_per_cm_per_sr": 1000, "lines": [{"frequency_cm-1": 249, "symmetry": "Eg", "area_percent_of_strongest": 29, "kinetic_energy_and_motion": "O 100%; turns HgO₂ groups"}, {"frequency_cm-1": 667, "symmetry": "A1g", "area_percent_of_strongest": 100, "kinetic_energy_and_motion": "O 100%; stretches Hg–O symmetrically"}], "optical_modes_by_where_symmetry_allows_them": {"Raman": "A1g + Eg", "infrared": "2A2u + 2Eu"}, "mean_electronic_permittivity": 3.92}, "structure": {"cell": {"a": 3.575, "c": 18.699}, "sites": [["Ca", "3a", 0, 0, 0], ["Hg", "3b", 0, 0, 0.5], ["O", "6c", 0, 0, 0.3949]], "relaxed_in": "r²SCAN", "starting_structure": "a calculated one from the Materials Project"}, "ground_state": {"method": "r²SCAN", "program": "dft", "energy_above_hull_meV_per_atom": 0, "magnetic_order": "none"}, "notes_on_the_results": {"notes": ["In the vibration at 667 cm⁻¹, with the largest move of an atom taken as 0.1 Å, the first-order changes of length include +0.10 Å for Hg–O (1.97 Å long) and −0.05 Å for Ca–O (2.36 Å long).", "A separate calculation of its harmonic spectrum, by frozen waves, found no imaginary mode at its own wavevectors."]}, "run_times": {"this_property": ["r²SCAN DFPT Γ-point phonons, permittivity and Born charges with their ground state (4 atoms, 196 k-points, further k-points of its own for the field's response): 19 s on 4 vCPUs (AMD EPYC).", "r²SCAN DFPT Raman tensors and χ⁽²⁾ with their ground state (4 atoms, 5×5×5 k-mesh, 6×6×6 k-mesh for the density and further k-points of its own for the field's response): 14 s on 16 vCPUs (AMD EPYC).", "Together these used 5.0 vCPU-minutes."]}}